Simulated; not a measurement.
{"formula": "KYbW2O8", "space_group": "C2/c", "property": "a calculation that gave no result", "of": "the optical frequencies, with the atoms that move in each", "method": {"name": "lattice dynamics at Γ, starting from the crystal as relaxed in rVV10", "program": "VASP 6.6.1", "in_general": "The harmonic frequencies at the zone centre of the primitive cell are calculated in the ground state's own method and magnetic order, for a metal or an insulator. They leave out the longitudinal shift, anharmonicity and the rest of the zone, so they can't show that a crystal is stable. Against 15 or more crystals' measurements, r²SCAN's and HSE06's highest frequency was typically 2 or 3% off, more if soft. Our DFT code gives the force constants, or VASP the forces on displaced atoms, from which our own scripts take them. The scripts impose the crystal's symmetry and the acoustic sum rule, and find the modes."}, "notes": ["Its times may leave out other runs that it had begun."], "structure": {"cell": {"a": 10.788, "b": 10.376, "c": 7.568, "beta": 130.9}, "sites": [["K", "4e", 0, 0.2037, 0.25], ["Yb", "4e", 0, 0.773, 0.25], ["W", "8f", 0.1989, 0.4999, 0.7352], ["O", "8f", 0.022, 0.3905, 0.9677], ["O", "8f", 0.1239, 0.0848, 0.6854], ["O", "8f", 0.193, 0.4242, 0.4465], ["O", "8f", 0.2206, 0.1587, 0.123]], "relaxed_in": "rVV10", "starting_structure": "a calculated one from the Materials Project"}, "notes_on_the_results": {"notes": ["It was stopped before it finished."]}, "run_times": {"this_calculation": ["VASP, rVV10 forces in one displaced cell for Γ phonons, unfinished (24 atoms, 288 k-points, spin-polarised): 4.0 h on 16 vCPUs (AMD EPYC)."]}}